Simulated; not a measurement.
{"formula": "C15H19IN2O4S2", "space_group": "P1", "property": "Bader charges", "method": {"name": "r²SCAN+rVV10, with Bader's analysis of the density", "program": "our DFT code", "known_error": "In our tests on over 100 crystals, our DFT code's and VASP's mean charges of an element differed by 0.01 e in the median, and by about 0.3 e at most, in perchlorates, where our DFT code's match a calculation with all the electrons."}, "notes": ["Sites are numbered by element in the order of the structure's list, and are given only where an element's atoms differ by 0.05 e or more.", "A Bader charge is not an oxidation state: in a salt it's usually smaller, and in an alloy it also counts how the atoms share the space.", "Our own script averages the atoms' charges, and gives any maximum of the density on a bond between two like atoms of a non-metal or metalloid to those atoms.", "The values leave out spin–orbit coupling.", "The remaining notes are on the crystal's structure and ground state.", "In a crystal of molecules, the gap in r²SCAN+rVV10 was typically 35 to 45% narrower than by G₀W₀ in our tests.", "With spin–orbit coupling a gap in r²SCAN+rVV10 is usually too narrow, so it needn't be nearer the real one than the gap without."], "structure": {"cell": {"a": 7.135, "b": 7.66, "c": 8.617, "alpha": 80.37, "beta": 72.63, "gamma": 86.94}, "sites": [["C", "1a", 0, 0, 0], ["C", "1a", 0.0014, 0.9627, 0.2675], ["C", "1a", 0.0273, 0.476, 1.0008], ["C", "1a", 0.0358, 0.4359, 0.2836], ["C", "1a", 0.1219, 0.4163, 0.1186], ["C", "1a", 0.1428, 0.3755, 0.4083], ["C", "1a", 0.1691, 0.9069, 0.9921], ["C", "1a", 0.426, 0.2916, 0.6747], ["C", "1a", 0.6759, 0.0934, 0.7151], ["C", "1a", 0.713, 0.1132, 0.2103], ["C", "1a", 0.7532, 0.9743, 0.8427], ["C", "1a", 0.7541, 0.5773, 0.2104], ["C", "1a", 0.842, 0.5537, 0.0478], ["C", "1a", 0.8524, 0.5187, 0.3269], ["C", "1a", 0.9253, 0.0754, 0.8594], ["H", "1a", 0.0458, 0.0744, 0.7459], ["H", "1a", 0.0541, 0.3955, 0.531], ["H", "1a", 0.0969, 0.4664, 0.8724], ["H", "1a", 0.2786, 0.4511, 0.3775], ["H", "1a", 0.2667, 0.3567, 0.0816], ["H", "1a", 0.27, 0.8654, 0.8834], ["H", "1a", 0.1829, 0.2352, 0.4115], ["H", "1a", 0.2693, 0.2953, 0.7355], ["H", "1a", 0.4535, 0.2446, 0.5576], ["H", "1a", 0.4904, 0.4214, 0.6588], ["H", "1a", 0.5979, 0.013, 0.2484], ["H", "1a", 0.6101, 0.6381, 0.2472], ["H", "1a", 0.6354, 0.9512, 0.9585], ["H", "1a", 0.7067, 0.1778, 0.3148], ["H", "1a", 0.6952, 0.2102, 0.1081], ["H", "1a", 0.7853, 0.5376, 0.4537], ["H", "1a", 0.8813, 0.2137, 0.8658], ["H", "1a", 0.9562, 0.797, 0.7116], ["H", "1a", 0.9466, 0.9761, 0.3964], ["O", "1a", 0.5059, 0.1673, 0.7844], ["O", "1a", 0.519, 0.6541, 0.9797], ["O", "1a", 0.7659, 0.1215, 0.5702], ["O", "1a", 0.7715, 0.4914, 0.7853], ["N", "1a", 0.815, 0.8058, 0.7874], ["N", "1a", 0.9051, 0.0274, 0.1601], ["S", "1a", 0.2112, 0.8604, 0.1798], ["S", "1a", 0.7213, 0.6198, 0.8959], ["I", "1a", 0.3274, 0.809, 0.5542]], "relaxed_in": "r²SCAN+rVV10", "starting_structure": "a measured one from the Crystallography Open Database"}, "values": {"mean_charges_e": {"C": 0.19, "H": 0.11, "O": -1.29, "N": -1.38, "S": 1.89, "I": -0.71}, "charges_of_unlike_sites_e": {"C1": 0.4, "C2": 0.26, "C3": -0.03, "C4": 0.0, "C5": -0.03, "C6": -0.02, "C7": -0.22, "C8": 0.4, "C9": 1.69, "C10": 0.27, "C11": 0.41, "C12": -0.04, "C13": -0.23, "C14": -0.03, "C15": 0.01, "H1": 0.08, "H2": 0.04, "H3": 0.07, "H4": 0.04, "H5": 0.06, "H6": 0.19, "H7": 0.03, "H8": 0.04, "H9": 0.07, "H10": 0.09, "H11": 0.09, "H12": 0.09, "H13": 0.07, "H14": 0.12, "H15": 0.06, "H16": 0.08, "H17": 0.08, "H18": 0.47, "H19": 0.24, "O1": -1.16, "O2": -1.39, "O3": -1.24, "O4": -1.39, "N1": -1.44, "N2": -1.32, "S1": 0.57, "S2": 3.21}, "mean_basin_volumes_Å3": {"C": 9.5, "H": 6.1, "O": 17.2, "N": 12.4, "S": 14.2, "I": 55.9}}, "ground_state": {"method": "r²SCAN+rVV10", "program": "our DFT code", "energy_above_hull_meV_per_atom": 216, "magnetic_order": "none"}, "run_times": {"this_property": ["Our DFT code, r²SCAN+rVV10 single point with Bader charges (43 atoms, 96 k-points): 57 s on 16 vCPUs (Intel Xeon)."]}}